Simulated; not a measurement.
{"formula": "Tl3Cr2PaS6", "space_group": "C2/m", "property": "orbital make-up of the electronic states", "method": {"name": "r²SCAN, with Löwdin's projections of the states", "program": "our DFT code", "known_error": "In our tests on 61 crystals, our DFT code and VASP agreed within 0.05 eV on a centre and 1 point on a share nine times in ten, but another choice of orbitals often changes a share by 10 to 60% of itself, and typically moves a centre by 0.1 eV, or by 0.3 for an early metal's d and 0.7 for a metal's p."}, "notes": ["Our DFT code projects the states on free atoms' orbitals, made orthogonal by Löwdin's method, and our own script averages over energy, so counts and shares are approximate.", "A shell's centre is the mean energy of the middle 80% of its filled states, over all its element's atoms, and its marks are the means around their 10% and 90% points. Its count includes its share of the bonds, so a formally empty shell has one too.", "In reality the 5f states of Pa are much changed by spin–orbit coupling and by correlation, which are left out, so their figures are only a rough guide.", "Densities of states are of both spins, and are converged to about 5%, except beside narrow peaks and in dips. Those at the Fermi level are averaged over about 0.1 eV, so beside a steep edge they take in its tail.", "The rest of the states lies in shells that aren't named, such as most elements' outer s, or in no orbital, as between the atoms. Most metals' empty p shells aren't projected on, so their neighbours' counts and shares take in part of that weight.", "The d shell of Pa is wide enough to take in part of the neighbours' states, so its weight in the filled states and at the Fermi level can be too high.", "These states are calculated without spin–orbit coupling, which would split Tl 6p.", "The remaining notes are on the crystal's structure and ground state.", "Few compounds of Pa have been made, so a missing competing phase is likelier than usual.", "Without a U, r²SCAN can turn an insulating sulfide or selenide with moments into a metal, as r²SCAN did GaV₄S₈ in our tests, though most such metals had no gap in HSE06 either.", "r²SCAN can give a metal moments that are too large, or that the real one lacks, and can choose the wrong order."], "caution": "The crystal's structure or ground state is in some doubt; see the notes after the results.", "structure": {"cell": {"a": 6.214, "b": 10.821, "c": 8.806, "beta": 107.78}, "sites": [["Tl", "2a", 0, 0, 0], ["Tl", "4g", 0, 0.3244, 0], ["Cr", "4h", 0, 0.1665, 0.5], ["Pa", "2d", 0, 0.5, 0.5], ["S", "4i", 0.2118, 0, 0.6679], ["S", "8j", 0.2472, 0.1801, 0.3331]], "relaxed_in": "r²SCAN", "starting_structure": "a calculated one from the Alexandria database"}, "values": {"filled_shells": {"Tl 6s": {"electrons_per_atom": 1.7, "centre_eV": -5.85, "lower_mark_eV": -7.9, "upper_mark_eV": -3.4}, "Tl 6p": {"electrons_per_atom": 1.1, "centre_eV": null, "lower_mark_eV": null, "upper_mark_eV": -0.2}, "Cr 3d": {"electrons_per_atom": 4.7, "centre_eV": -3.28, "lower_mark_eV": -6.0, "upper_mark_eV": -1.8}, "Pa 6d": {"electrons_per_atom": 2.7, "centre_eV": null, "lower_mark_eV": null, "upper_mark_eV": -3.0}, "Pa 5f": {"electrons_per_atom": 1.7, "centre_eV": -2.68, "lower_mark_eV": -4.6, "upper_mark_eV": -1.0}, "S 3p": {"electrons_per_atom": 4.5, "centre_eV": -3.96, "lower_mark_eV": -5.8, "upper_mark_eV": -2.4}}, "states_at_the_fermi_level_per_eV_per_atom": 0.36, "mean_states_per_eV_per_atom_in_ranges_from_the_fermi_level": {"−1.5 to 0 eV": 0.11, "−0.3 to 0 eV": 0.26, "0 to 0.3 eV": 0.74, "0 to 1.5 eV": 1.17}, "shares_at_the_fermi_level_percent": {"Pa 5f": 30, "Tl 6p": 29, "Cr 3d": 23, "S 3p": 9, "Tl 6s": 3, "Pa 6d": 2, "the rest": 5}, "states_at_the_fermi_level_per_eV_per_atom_of_its_element": {"Tl 6s": 0.039, "Tl 6p": 0.42, "Cr 3d": 0.49, "Pa 6d": 0.073, "Pa 5f": 1.28, "S 3p": 0.065}}, "ground_state": {"method": "r²SCAN", "program": "our DFT code", "energy_above_hull_meV_per_atom": 26, "magnetic_order": "antiferromagnetic", "kind_of_order_is_decided_in_this_method": false}, "notes_on_the_results": {"notes": ["Part of Tl 6p lies far down, among the s bands, which pull its lower mark down to −10.7 eV, and can pull its centre too, which comes out at −3.80 eV, so neither is given as a value.", "Part of Pa 6d lies far down, among the s bands, which pull its lower mark down to −14.0 eV, and can pull its centre too, which comes out at −6.38 eV, so neither is given as a value.", "Energies are from the Fermi level, and states are counted down to −12 eV, or −17 for Tl 6s, Tl 6p, Cr 3d, Pa 6d and S 3p. A shell may have gaps between its marks, so its centre is a mean and needn't be a level. Weight in a distant band can pull a mark far out, and the centre too.", "Within 1.5 eV of the Fermi level the density of states, per eV and atom and averaged over about 0.1 eV, is highest (1.75) at +0.70 eV. It stays above half of that from +0.18 to +1.43 eV. Unaveraged, it is under 0.002, as in a gap or a very light band, from about −1.73 to −0.98 eV.", "The remaining notes are on the crystal's structure and ground state.", "The magnetic order is undecided, since the lowest states are too close to rank with confidence."]}, "run_times": {"this_property": ["Our DFT code, r²SCAN single point with density of states (24 atoms, 147 k-points, 576-point k-mesh for the density of states, spin-polarised): 5.5 min on 16 vCPUs (Intel Xeon)."]}}